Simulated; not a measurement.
{"formula": "Mg3Al14O24", "space_group": "Cm", "property": "point defect", "of": {"defect": "Si on Al's site", "site": ["Al", "2a", 0.668, 0, 0.672]}, "method": {"name": "HSE06 supercell at one k-point, with the atoms held where r²SCAN left them after a search in PBEsol, and corrected for its size", "program": "VASP 6.6.1, with our DFT code for the band gap and the permittivities, and pydefect 0.10.1 for the correction", "known_error": "Twenty donors' levels were 0.13 eV from measured ones on average, but the eight deeper than 0.1 eV were 0.3 off and the worst 1.2."}, "notes": ["Only the nearest neighbours are listed, so longer bonds may be left out.", "The remaining notes are on the crystal's structure and ground state.", "The gap in r²SCAN is typically 20 to 30% too narrow, by our tests."], "caution": "Some of these results are doubtful; see the notes after them.", "structure": {"cell": {"a": 18.573, "b": 5.679, "c": 8.019, "beta": 114.62}, "sites": [["Mg", "2a", 0, 0, 0], ["Mg", "2a", 0.1724, 0, 0.4174], ["Mg", "2a", 0.5067, 0, 0.755], ["Al", "2a", 0.0913, 0, 0.7106], ["Al", "2a", 0.3333, 0, 0.3383], ["Al", "2a", 0.4166, 0, 0.0467], ["Al", "2a", 0.588, 0, 0.2076], ["Al", "2a", 0.668, 0, 0.672], ["Al", "2a", 0.752, 0, 0.3736], ["Al", "2a", 0.8396, 0, 0.0851], ["Al", "2a", 0.9195, 0, 0.5448], ["Al", "4b", 0.004, 0.2481, 0.3804], ["Al", "4b", 0.1732, 0.2453, 0.0374], ["Al", "4b", 0.3337, 0.242, 0.7231], ["O", "2a", 0.0773, 0, 0.462], ["O", "2a", 0.0963, 0, 0.953], ["O", "2a", 0.2467, 0, 0.1356], ["O", "2a", 0.2669, 0, 0.6333], ["O", "2a", 0.4134, 0, 0.8079], ["O", "2a", 0.4235, 0, 0.2989], ["O", "2a", 0.5816, 0, 0.4526], ["O", "2a", 0.5979, 0, 0.9872], ["O", "2a", 0.7517, 0, 0.1263], ["O", "2a", 0.7557, 0, 0.6238], ["O", "2a", 0.9064, 0, 0.7604], ["O", "2a", 0.9242, 0, 0.3048], ["O", "4b", 0.0005, 0.2216, 0.608], ["O", "4b", 0.0052, 0.2798, 0.151], ["O", "4b", 0.1614, 0.2519, 0.7937], ["O", "4b", 0.1711, 0.2807, 0.279], ["O", "4b", 0.3358, 0.2706, 0.4615], ["O", "4b", 0.3471, 0.2528, 0.9654]], "relaxed_in": "r²SCAN", "starting_structure": "a calculated one from the Materials Project"}, "values": {"host_band_gap_eV": 6.43, "stable_charges": null, "transition_levels": [{"charges": "+1/-1", "above_valence_band_eV": null, "below_conduction_band_eV": null}]}, "ground_state": {"method": "r²SCAN", "program": "our DFT code", "energy_above_hull_meV_per_atom": 21, "magnetic_order": "none"}, "notes_on_the_results": {"notes": ["Charges from +1 to −1 were calculated, in a supercell of 82 atoms whose images lie 9.7 Å apart. There, at one mean-value k-point, away from Γ, VASP relaxed 13 defect structures with PBEsol, and then, with r²SCAN, the best at each charge that the defect held. A relaxation stops, often at its first step in the second functional, once it is predicted to gain under 4 meV more in the first or 8 meV in the second, and that gain is counted. One that runs out of steps may have up to 50 meV left. The size correction (after Kumagai and Oba) uses a static permittivity of 8.1 to 8.6 by axis. Of three sites it is on the one that is lowest at a charge of +1, by 0.19 and 0.54 eV in PBEsol. Its other charges were started only there, and on another site its levels may differ. Of the eleven sites that Al has, only three were calculated.", "VASP then ran HSE06 on three of the defect's structures and on the perfect cell, with the atoms held. Those are the states that were stable in r²SCAN or might become so, and the hybrid hasn't tested any other charge. The valence-band top is the perfect cell's highest level, moved by r²SCAN's step from its k-point to the true top, and the gap of 6.4 eV is HSE06's by our DFT code.", "As the Fermi level rises through the gap, the defect's charge seems to go from +1 to −1. (+1/−1) isn't settled: at a charge of 0, the study in r²SCAN, with self-interaction taken out, traps its electron, and the hybrid binds it less than that study does, and by under 0.6 eV if at all, on a structure from that study. Whatever that state's energy, the charges +1 and −1 cross 5.45 eV above the valence-band top and 0.98 eV below the conduction-band bottom, so the donor level is at least that deep. The charge of −1 may not be stable at all, since the state at a charge of 0 may lie lower.", "Counting from the valence-band top, the study from r²SCAN's energies, in the same gap, has (+1/0) at 5.33 eV; (0/−1) unsettled at 5.71 eV. That study's energy at a charge of 0 isn't plain r²SCAN's, whose self-interaction tends to spread a carrier. The trapped electron's energy is taken from its orbital, as calculated in the same structure without that carrier. Not all of that study's levels are settled.", "At a charge of +1, it has 4 O at 1.64 to 1.70 Å, where Al had 4 O at 1.75 to 1.82 Å. At a charge of −1, it has 3 O at 1.69 to 1.81 Å, where Al had 4 O at 1.75 to 1.82 Å (of which 1 O is now 2.80 Å away), and lies 0.9 Å off the site.", "With self-interaction taken out, the study in r²SCAN traps an electron 1.11 eV from the conduction-band bottom, at a charge of 0. Methods can differ by half an eV or more on such a carrier, even on one structure.", "These further numbers aren't settled. A state at a charge of 0 isn't counted, since a carrier is bound less than in r²SCAN with its self-interaction taken out. If it is counted, then by HSE06's own states, at +1, 0 and −1, the metastable (+1/0) lies 0.28 eV below the conduction-band bottom.", "HSE06 often makes so wide a gap too narrow, by a few tenths of an eV or, in the widest, by over 2 eV, so levels may lie further from one edge or both than is given, and one just inside the true gap may be missed."]}, "run_times": {"this_property": ["Our DFT code, r²SCAN single point (41 atoms, 24 k-points): 41 s on 4 vCPUs (Intel Xeon).", "Our DFT code, HSE06 single point (41 atoms, 16 k-points): 83 s on 16 vCPUs (AMD EPYC).", "Our DFT code, r²SCAN single point with band energies (41 atoms, 48 k-points, bands at 4 k-points): 14 s on 16 vCPUs (AMD EPYC).", "Our DFT code, r²SCAN DFPT Γ-point phonons, permittivity and Born charges with their ground state (41 atoms, 24 k-points, further k-points of its own for the field's response): 1.9 min on 16 vCPUs (AMD EPYC).", "pydefect, finite-size charge corrections, 22 runs: 2 to 3 s each on 4 vCPUs (AMD EPYC), summing to 49 s.", "Its runs, timed or not, include those on the perfect crystal, and the semilocal search for the defect's structures."]}}